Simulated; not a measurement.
{"material": "amorphous Al₂Mg₂O₅ on InSb", "family": "amorphous insulators on silicon, germanium and other cubic channels", "design": {"channel": "InSb", "host": "Mg", "guest": "Al", "share": 0.5, "nitrogen": 0}, "what": "one cell of amorphous Al₂Mg₂O₅", "formula": "Al28Mg28O70", "method": "Quenched from the melt with the learned potential PET-MAD, which also gave the vibrations, and relaxed with its cell in r²SCAN (our DFT code). The gap with vibrations is from one snapshot, so its difference from the gap at rest is noisy. A gap is at Γ. It passes over one filled level for every 20 anions, and up to as many empty ones that are spread over fewer than ten atoms. The optical permittivity is from r²SCAN in VASP.", "check_against_measurements": {"summary": "This method failed its check, against internal photoemission from one group on 12 channels and photoemission from seven groups on silicon. Between channels, a change in the insulator's conduction edge over the channel's valence edge was 0.68 eV off (root mean square), where 0.5 was allowed and predicting no change gives 0.70. A change of insulator was 0.69 eV off for electrons, against 0.64, and 0.87 for holes, against 0.92. Without silica, both were about twice as far off as predicting no change. Against internal photoemission, the conduction edges of insulators other than silica lay 0.5 eV too low on silicon, on average, and 0.5 eV too high on germanium. Barriers for holes were 0.7 eV too high on average, and Al₂O₃'s and HfO₂'s on silicon 0.9 to 2.3 eV too high. Nine of the alloy channels weren't compared, SiGe among them. The channel's gap, which the barrier for electrons subtracts, is unchecked, as are the density, the permittivity and the bonds.", "properties": {}}, "caveats": ["By our own rule, a cell is partly crystallised if its cations' strongest Bragg peak is over half a perfect crystal's. Glassy ones have 0.15 to 0.4 of it, and some lie between.", "The hybrid's gaps of these glasses can miss those of real films by about 2 eV either way. Silica's is 9.9 eV against a measured 8.9 (Afanas'ev and Stesmans, 2000)."], "quench_ps": 14.7, "partly_crystallised": false, "density_g_cm3": 2.804, "optical_permittivity_zz": 2.65, "gap_ev": {"r2scan": 3.911, "hse06": 4.979, "dielectric_dependent_pbe0": 6.955, "dielectric_dependent_pbe0_with_vibrations": 6.565}, "cations": {"Al": {"anions_around": 4.107, "median_bond_angstrom": 1.77}, "Mg": {"anions_around": 4.643, "median_bond_angstrom": 2.029}}, "largest_force_left_ev_angstrom": 0.03, "structure_from_learned_potential": {"lattice_angstrom": [[11.466, 0.0, 0.0], [0.0, 11.466, 0.0], [0.0, 0.0, 11.466]], "sites_fractional": [["O", 0.3657, 0.0358, 0.9781], ["Mg", 0.3075, 0.4887, 0.851], ["O", 0.4696, 0.4716, 0.9101], ["Al", 0.8677, 0.0816, 0.7422], ["O", 0.7685, 0.1913, 0.7019], ["O", 0.9174, 0.6797, 0.8644], ["O", 0.1411, 0.6561, 0.4823], ["O", 0.6153, 0.5985, 0.5273], ["Al", 0.8922, 0.9456, 0.5671], ["Al", 0.7301, 0.0184, 0.3371], ["O", 0.8079, 0.2693, 0.067], ["O", 0.5691, 0.6328, 0.7662], ["O", 0.8699, 0.514, 0.1015], ["O", 0.5296, 0.8991, 0.0833], ["Mg", 0.8602, 0.2182, 0.2281], ["O", 0.0776, 0.2884, 0.0222], ["Al", 0.7121, 0.5086, 0.1129], ["O", 0.3957, 0.5143, 0.3915], ["Al", 0.8544, 0.93, 0.1082], ["Al", 0.8354, 0.1325, 0.0063], ["Al", 0.2141, 0.0007, 0.962], ["Mg", 0.5889, 0.9855, 0.5281], ["Mg", 0.491, 0.6489, 0.4331], ["Mg", 0.4198, 0.7537, 0.1389], ["Al", 0.5419, 0.6075, 0.9159], ["Al", 0.2268, 0.3272, 0.0492], ["O", 0.433, 0.7101, 0.9632], ["Al", 0.3178, 0.1005, 0.4858], ["Mg", 0.9688, 0.646, 0.5318], ["Al", 0.7061, 0.7166, 0.5486], ["O", 0.7368, 0.8042, 0.0991], ["O", 0.6052, 0.4005, 0.1023], ["O", 0.825, 0.9257, 0.2618], ["O", 0.1606, 0.0819, 0.841], ["Al", 0.353, 0.8539, 0.5983], ["O", 0.6754, 0.5973, 0.9937], ["O", 0.5357, 0.2171, 0.9912], ["O", 0.2432, 0.6463, 0.8132], ["O", 0.616, 0.8318, 0.6093], ["Al", 0.4149, 0.1681, 0.9154], ["Mg", 0.1919, 0.6328, 0.6515], ["O", 0.2126, 0.1148, 0.5918], ["O", 0.0389, 0.5358, 0.6516], ["O", 0.9225, 0.0782, 0.1215], ["Al", 0.8231, 0.406, 0.5136], ["Al", 0.3711, 0.2194, 0.2897], ["Mg", 0.2655, 0.6268, 0.369], ["Mg", 0.8364, 0.6952, 0.0137], ["O", 0.95, 0.8406, 0.0349], ["Mg", 0.9027, 0.5471, 0.7541], ["O", 0.1148, 0.8886, 0.3209], ["O", 0.745, 0.0097, 0.0096], ["O", 0.3473, 0.9062, 0.2115], ["Mg", 0.9257, 0.379, 0.0117], ["O", 0.6566, 0.8308, 0.8575], ["Mg", 0.5953, 0.2287, 0.1696], ["O", 0.2517, 0.2993, 0.2108], ["O", 0.5985, 0.9444, 0.3578], ["Mg", 0.2602, 0.2006, 0.7416], ["Mg", 0.6068, 0.4955, 0.6606], ["O", 0.0762, 0.634, 0.0701], ["Mg", 0.068, 0.1598, 0.1404], ["Al", 0.9889, 0.5772, 0.1808], ["Mg", 0.767, 0.1888, 0.5227], ["O", 0.2507, 0.4729, 0.0201], ["O", 0.8261, 0.689, 0.6398], ["O", 0.5127, 0.7289, 0.2824], ["O", 0.1111, 0.2897, 0.7047], ["Al", 0.6526, 0.8864, 0.9995], ["O", 0.4077, 0.9774, 0.5191], ["O", 0.4112, 0.825, 0.7423], ["O", 0.3817, 0.2363, 0.4521], ["O", 0.5942, 0.1536, 0.539], ["O", 0.2033, 0.8575, 0.6287], ["O", 0.7485, 0.7449, 0.4037], ["Mg", 0.8151, 0.7869, 0.7793], ["O", 0.9133, 0.1333, 0.8755], ["O", 0.6448, 0.3473, 0.8209], ["O", 0.5102, 0.3094, 0.3058], ["Al", 0.203, 0.5694, 0.1239], ["Al", 0.5545, 0.2845, 0.4605], ["O", 0.8304, 0.9375, 0.7102], ["O", 0.1732, 0.0344, 0.1087], ["Al", 0.5671, 0.3616, 0.9539], ["O", 0.7018, 0.3377, 0.4515], ["O", 0.8744, 0.5288, 0.4422], ["O", 0.9164, 0.6738, 0.2679], ["O", 0.7815, 0.4446, 0.6605], ["Mg", 0.5624, 0.2339, 0.6943], ["Al", 0.4275, 0.0029, 0.1172], ["Al", 0.7948, 0.612, 0.3446], ["O", 0.2653, 0.0897, 0.3389], ["Mg", 0.1355, 0.9984, 0.6925], ["Al", 0.2126, 0.9733, 0.2461], ["Al", 0.1277, 0.4155, 0.6173], ["Al", 0.1273, 0.3541, 0.3122], ["O", 0.9091, 0.3814, 0.8451], ["O", 0.5114, 0.3678, 0.5909], ["O", 0.6856, 0.5503, 0.2575], ["Mg", 0.9503, 0.832, 0.3256], ["Al", 0.3239, 0.763, 0.8645], ["O", 0.3651, 0.7584, 0.4767], ["O", 0.4265, 0.1653, 0.7645], ["Al", 0.5621, 0.7844, 0.7457], ["O", 0.2965, 0.2681, 0.9261], ["O", 0.9673, 0.8336, 0.5004], ["Mg", 0.0622, 0.7511, 0.9471], ["Mg", 0.0591, 0.2046, 0.5545], ["O", 0.1529, 0.3604, 0.4676], ["Al", 0.7872, 0.3323, 0.767], ["Mg", 0.0489, 0.2382, 0.8555], ["O", 0.2115, 0.8511, 0.926], ["O", 0.9831, 0.0621, 0.6305], ["Mg", 0.6628, 0.8057, 0.2598], ["Mg", 0.3564, 0.4048, 0.5201], ["O", 0.7892, 0.0216, 0.4819], ["O", 0.2947, 0.6541, 0.2015], ["Mg", 0.4416, 0.8732, 0.3568], ["Mg", 0.1371, 0.8238, 0.4754], ["Mg", 0.5226, 0.4735, 0.2707], ["O", 0.2688, 0.466, 0.6582], ["O", 0.7163, 0.1543, 0.2759], ["O", 0.1091, 0.4934, 0.2391], ["O", 0.4499, 0.1297, 0.1929], ["O", 0.0176, 0.2585, 0.2704], ["O", 0.9142, 0.284, 0.5226]]}, "structure_after_r2scan": {"lattice_angstrom": [[11.756, 0.179, -0.217], [0.179, 11.756, -0.029], [-0.217, -0.029, 10.959]], "sites_fractional": [["O", 0.367, 0.0339, 0.9702], ["Mg", 0.3103, 0.4838, 0.8539], ["O", 0.4724, 0.4679, 0.9099], ["Al", 0.8773, 0.0856, 0.735], ["O", 0.7875, 0.2001, 0.6898], ["O", 0.9108, 0.6927, 0.8733], ["O", 0.1425, 0.6599, 0.4886], ["O", 0.6162, 0.5878, 0.5118], ["Al", 0.8949, 0.9441, 0.558], ["Al", 0.7251, 0.0152, 0.3374], ["O", 0.834, 0.2666, 0.0884], ["O", 0.5657, 0.6306, 0.7646], ["O", 0.8675, 0.515, 0.1021], ["O", 0.5532, 0.917, 0.0878], ["Mg", 0.8722, 0.2199, 0.2673], ["O", 0.08, 0.2858, 0.0271], ["Al", 0.7129, 0.4925, 0.1144], ["O", 0.396, 0.5273, 0.4206], ["Al", 0.8571, 0.9316, 0.1127], ["Al", 0.8451, 0.1339, 0.0173], ["Al", 0.2186, 0.9999, 0.9542], ["Mg", 0.5921, 0.9868, 0.5329], ["Mg", 0.4827, 0.6657, 0.4423], ["Mg", 0.404, 0.7425, 0.1479], ["Al", 0.5354, 0.6022, 0.9189], ["Al", 0.2244, 0.3238, 0.0485], ["O", 0.4355, 0.7091, 0.9709], ["Al", 0.3188, 0.103, 0.488], ["Mg", 0.9704, 0.6488, 0.5197], ["Al", 0.7021, 0.7069, 0.5387], ["O", 0.7489, 0.8073, 0.0848], ["O", 0.6299, 0.3767, 0.093], ["O", 0.8193, 0.9236, 0.2671], ["O", 0.1587, 0.0861, 0.8348], ["Al", 0.3483, 0.8648, 0.6006], ["O", 0.6685, 0.5889, 0.9986], ["O", 0.5317, 0.2144, 0.9724], ["O", 0.2603, 0.643, 0.8109], ["O", 0.6052, 0.8168, 0.5958], ["Al", 0.4064, 0.1659, 0.9079], ["Mg", 0.1879, 0.6178, 0.6572], ["O", 0.2031, 0.1265, 0.5765], ["O", 0.0369, 0.5368, 0.654], ["O", 0.9265, 0.0711, 0.1378], ["Al", 0.8098, 0.4056, 0.4994], ["Al", 0.3735, 0.2194, 0.2867], ["Mg", 0.2688, 0.6354, 0.3801], ["Mg", 0.8146, 0.6743, 0.0098], ["O", 0.9745, 0.8432, 0.0953], ["Mg", 0.8991, 0.5531, 0.7517], ["O", 0.1315, 0.8922, 0.3195], ["O", 0.7585, 0.0122, 0.0024], ["O", 0.3542, 0.9076, 0.1988], ["Mg", 0.9317, 0.3757, 0.0222], ["O", 0.6569, 0.8377, 0.8445], ["Mg", 0.5945, 0.2319, 0.1813], ["O", 0.2548, 0.3, 0.2128], ["O", 0.5938, 0.9519, 0.3535], ["Mg", 0.2466, 0.2104, 0.7336], ["Mg", 0.6068, 0.4898, 0.6581], ["O", 0.0729, 0.6254, 0.0653], ["Mg", 0.0659, 0.153, 0.1415], ["Al", 0.9895, 0.5742, 0.1792], ["Mg", 0.752, 0.1887, 0.5057], ["O", 0.2474, 0.4655, 0.0185], ["O", 0.8225, 0.6871, 0.6362], ["O", 0.5105, 0.739, 0.2867], ["O", 0.0876, 0.2863, 0.6944], ["Al", 0.6621, 0.8976, 0.9905], ["O", 0.4107, 0.9826, 0.527], ["O", 0.4117, 0.8239, 0.7457], ["O", 0.3791, 0.2357, 0.4563], ["O", 0.5909, 0.1556, 0.5467], ["O", 0.205, 0.8778, 0.6294], ["O", 0.7405, 0.7399, 0.3922], ["Mg", 0.8134, 0.795, 0.7728], ["O", 0.9184, 0.1345, 0.8798], ["O", 0.6487, 0.3453, 0.8133], ["O", 0.5015, 0.3152, 0.3094], ["Al", 0.1982, 0.5608, 0.124], ["Al", 0.5368, 0.2788, 0.4685], ["O", 0.8514, 0.9399, 0.7139], ["O", 0.1749, 0.0371, 0.1013], ["Al", 0.5693, 0.3543, 0.9474], ["O", 0.6752, 0.3525, 0.4524], ["O", 0.8704, 0.5256, 0.4407], ["O", 0.9283, 0.6699, 0.2772], ["O", 0.783, 0.4441, 0.6545], ["Mg", 0.5498, 0.2357, 0.7039], ["Al", 0.4377, 0.004, 0.1146], ["Al", 0.8011, 0.616, 0.3355], ["O", 0.28, 0.0871, 0.3312], ["Mg", 0.1312, 0.0151, 0.6768], ["Al", 0.2221, 0.9738, 0.2404], ["Al", 0.1183, 0.4122, 0.6218], ["Al", 0.1344, 0.3483, 0.3097], ["O", 0.9058, 0.3864, 0.8502], ["O", 0.5024, 0.369, 0.5982], ["O", 0.6932, 0.5403, 0.261], ["Mg", 0.9742, 0.8339, 0.2873], ["Al", 0.3245, 0.763, 0.8658], ["O", 0.3565, 0.7721, 0.4736], ["O", 0.4104, 0.1675, 0.7496], ["Al", 0.5579, 0.7784, 0.7414], ["O", 0.2904, 0.2645, 0.9221], ["O", 0.9687, 0.8337, 0.4887], ["Mg", 0.0529, 0.7629, 0.9704], ["Mg", 0.0461, 0.2094, 0.5197], ["O", 0.1517, 0.3678, 0.4692], ["Al", 0.7902, 0.3342, 0.7644], ["Mg", 0.045, 0.2361, 0.8555], ["O", 0.2126, 0.8503, 0.9273], ["O", 0.9791, 0.0669, 0.6102], ["Mg", 0.6529, 0.8143, 0.2475], ["Mg", 0.3474, 0.4065, 0.5288], ["O", 0.7742, 0.0161, 0.4929], ["O", 0.2818, 0.6512, 0.2049], ["Mg", 0.4427, 0.8826, 0.3589], ["Mg", 0.1363, 0.8249, 0.4785], ["Mg", 0.5702, 0.4713, 0.36], ["O", 0.2575, 0.4475, 0.6757], ["O", 0.7212, 0.1573, 0.2946], ["O", 0.104, 0.4801, 0.2313], ["O", 0.4553, 0.1333, 0.1885], ["O", 0.0402, 0.2377, 0.2918], ["O", 0.8893, 0.2779, 0.468]]}, "run_times": ["r²SCAN and HSE06 on the channel's crystal in our DFT code (8 atoms): 59 s on 16 vCPUs (AMD EPYC).", "melt, quench and vibrations of the glass with PET-MAD, 6 runs (126 atoms): 1,269 to 2,663 s each on 4 vCPUs (AMD EPYC, Intel Xeon).", "r²SCAN relaxation of the glass in our DFT code, 6 runs (126 atoms): 90 to 244 s each on 16 vCPUs (AMD EPYC, Intel Xeon).", "levels of the glass in our DFT code, once with HSE06 and twice with dielectric-dependent PBE0, 6 runs (126 atoms): 185 to 324 s each on 16 vCPUs (AMD EPYC).", "melt and quench of the insulator on the channel with PET-MAD, 10 runs (325 atoms): 1,461 to 1,950 s each on 16 vCPUs (AMD EPYC, Intel Xeon).", "r²SCAN relaxation of the stack in our DFT code, 10 runs (325 atoms): 533 to 890 s each on 16 vCPUs (AMD EPYC, Intel Xeon)."]}